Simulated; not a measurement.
{"formula": "Rb2CuF6", "space_group": "I4/mmm", "property": "band gap", "method": {"name": "HSE06, without phonons or spin–orbit coupling", "program": "dft", "known_error": "In our tests on 44 magnetic insulators of 3d metals, HSE06 missed the measured gap, mostly an edge of absorption, by 0.7 eV on average, and was usually too wide."}, "notes": ["Whether the gap is direct is judged in the zone of the magnetic cell, which is twice as large as the crystal's primitive cell and folds its bands.", "HSE06 can hold up moments and open a false gap in a compound of more than divalent copper that is really a metal.", "The remaining notes are on the crystal's structure and ground state.", "r²SCAN can choose the wrong magnetic order, or give one to a crystal that really has none."], "caution": "The crystal's structure or ground state is in some doubt; see the notes after the results.", "values": {"band_gap_eV": 2.03, "gap_type": "indirect", "least_direct_gap_eV": 2.07, "sizes_of_the_largest_moments_within_atomic_spheres_μB": {"Cu": 0.52, "F": 0.14}}, "structure": {"cell": {"a": 6.08, "c": 8.117}, "sites": [["Rb", "4d", 0, 0.5, 0.25], ["Cu", "2a", 0, 0, 0], ["F", "4e", 0, 0, 0.2161], ["F", "8h", 0.216, 0.216, 0]], "relaxed_in": "r²SCAN", "starting_structure": "a calculated one from the Materials Project"}, "ground_state": {"method": "r²SCAN", "program": "dft", "energy_above_hull_meV_per_atom": 0, "band_gap_eV": 0.37, "magnetic_order": "antiferromagnetic", "kind_of_order_is_decided_in_this_method": false}, "notes_on_the_results": {"notes": ["The remaining notes are on the crystal's structure and ground state.", "The crystal's relaxation began in space group Fm-3m with 9 atoms in the primitive cell, and didn't keep that symmetry.", "Learned potentials relaxed some other structures of this formula and put them higher, and DFT didn't calculate them, so one may still be lower.", "The magnetic order is undecided, since the lowest states are too close to rank with confidence."]}, "run_times": {"this_property": ["HSE06 single point with band energies (18 atoms, 32 k-points, bands at 1 k-point, spin-polarised): 27 s on 16 vCPUs (Intel Xeon)."]}}